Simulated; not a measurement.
{"material": "amorphous SiO₂/largely crystalline HfO₂ with an oxide layer of 50% Na and 50% Ti", "family": "dipole layers between amorphous silica and largely crystalline hafnia", "design": {"dopant": "Ti", "codopant": "Na", "share": 50}, "added_cations_1e14_per_cm2": {"Na": 3.63, "Ti": 3.63}, "method": "Learned potentials made this structure. NEP89 quenched the two films, and PET-MAD relaxed them, and then, with every mass set to 25 u, melted the middle of the stack at 5000 K, held it at 3200 K for 4.5 ps, cooled it to 1400 K in 9 ps and then to 100 K, and relaxed it. r²SCAN at 500 eV (PAW, Γ point, dipole correction) then relaxed it for up to 12 steps, towards 0.12 eV/Å. Atoms tagged 0 stayed where the potentials put them, and those tagged 2 moved as one body. The undoped stacks' and crystalline oxides' values were calculated beforehand in the DFT code, with the same PAW files. A threshold shift is the vacuum step of a blank, which is the same stack with a layer of HfO₂, less this stack's.", "check_against_measurements": "This method missed its check: for six elements, differences between mean shifts were 0.32 V off, where 0.25 was allowed and predicting no change gives 0.44. That supports a large change's direction, and not its size. The other quantities are unchecked. No measured shift was compared for Na. Measured with Ti alone, in other stacks: about +0.25 V for 1 nm of its oxide (Maeng et al., Applied Physics Letters 96, 082905, 2010).", "limits": "There is no silicon channel, gate metal or fixed charge, and the layer was put at the interface by hand. The potentials have no explicit long-range electrostatics. PET-MAD's energies favour large dipoles more than r²SCAN's do, so it probably exaggerates differences between layers. The slab's free faces can set its gap. The melt's height is fixed by an assumed volume for each oxide, which the added thickness mostly repeats.", "note": "This is one small glass. Its step scatters from glass to glass by 0.6 to 1.2 V, depending on the layer, so only the mean of many is a prediction. A state's shares are as the DFT code divides it among the atoms, and another division would give other shares.", "zero_of_the_shifts": "The blank only adds HfO₂ to HfO₂, which should shift nothing, yet its vacuum step lies 0.26 ± 0.05 V from that of the stack with no layer, for an unknown cause. So the zero of these shifts is unsure by about that much, and those from the blank were mostly more negative than the measured ones.", "threshold_shift_of_all_cells_V": {"mean": -0.97, "standard_error": 0.075, "cells": 127, "mean_from_the_stack_with_no_layer": -0.704}, "r2SCAN": {"vacuum_step_hafnia_less_silica_eV": -2.217, "slab_gap_eV": 1.96, "highest_filled_state_shares": {"O": 0.94, "Si": 0.05, "Hf": 0.0, "Ti": 0.0, "Na": 0.01}, "lowest_empty_state_shares": {"O": 0.2, "Si": 0.01, "Hf": 0.01, "Ti": 0.78, "Na": 0.0}, "threshold_shift_V": 0.921, "largest_force_left_eV_per_angstrom": 0.104, "dopants": {"Na": {"effective_coordination_number": 4.54, "oxygen_bond_angstrom": 2.366, "share_of_its_oxygens_on_Si": 0.58, "share_of_its_oxygens_on_Hf": 0.47}, "Ti": {"effective_coordination_number": 4.17, "oxygen_bond_angstrom": 1.849, "share_of_its_oxygens_on_Si": 0.44, "share_of_its_oxygens_on_Hf": 0.5}}, "Si_O_Si_bridges": 43, "oxygens_on_one_Si": 10, "O_O_bonds": 0}, "structure_from_the_learned_potentials": {"cell_angstrom": [10.5, 10.5, 29.0], "elements": "O O Si O O O O Si O O O Si O O O Si O Si Si O O O O O O O Si O Si Si O O O Si O O Si O Si O Si O O O O Si O O Si O Si O O O O Si O O Si O O Si Si O O Si Si O Si Si O O O O Hf O O O O O O O O O Hf Hf O Hf Hf O O Hf O Hf O O O Hf O Hf Hf O O O O O O Hf Hf O O O Hf Hf O O Hf O Hf O O Hf O O O Hf O O O O Hf Hf O Hf O O O Hf O O O O Hf Hf O O Ti Na O O Ti O Na O O O O O Ti Ti Na Na", "tags": "100010011000011001001011001001101010111110011001111100111000010011110011221211122212221211122112112121212221221112121211222212211112221121112121111111111111111111", "positions_angstrom": [[6.454, 9.034, 10.169], [10.329, 9.98, 5.717], [3.38, 1.358, 6.42], [6.757, 5.049, 8.614], [0.592, 9.144, 10.266], [6.169, 8.656, 5.916], [4.841, 9.188, 8.099], [3.512, 9.088, 11.933], [6.918, 3.508, 10.943], [3.032, 5.545, 5.492], [8.821, 7.913, 5.793], [7.364, 7.682, 6.46], [7.902, 3.769, 6.645], [8.601, 7.449, 10.473], [3.245, 1.943, 10.749], [0.332, 0.782, 6.535], [10.494, 8.426, 7.825], [4.214, 2.036, 9.43], [10.331, 9.633, 8.914], [9.469, 2.91, 8.641], [9.345, 4.303, 11.035], [4.723, 3.605, 9.241], [5.449, 5.68, 10.981], [5.349, 0.881, 9.662], [10.488, 4.592, 6.937], [1.016, 7.548, 5.526], [10.259, 3.536, 9.904], [3.54, 8.05, 6.154], [9.413, 3.357, 7.08], [5.242, 6.369, 12.477], [6.11, 3.137, 15.042], [0.295, 0.471, 8.139], [0.388, 2.222, 10.604], [10.304, 8.426, 6.195], [4.35, 7.792, 12.505], [1.853, 0.997, 6.099], [0.468, 9.096, 11.882], [8.994, 6.93, 14.745], [3.098, 1.588, 12.334], [7.871, 4.24, 13.342], [0.075, 1.59, 12.049], [9.912, 2.078, 6.213], [6.963, 6.157, 6.156], [9.086, 2.192, 12.449], [0.87, 4.602, 9.42], [3.625, 4.202, 6.258], [1.872, 6.428, 7.657], [1.989, 8.753, 12.304], [7.861, 8.437, 9.535], [3.844, 9.295, 10.391], [5.968, 4.479, 9.953], [10.321, 0.029, 12.254], [3.558, 1.579, 8.027], [3.666, 2.724, 5.568], [6.619, 6.884, 13.188], [5.169, 9.753, 9.559], [3.688, 0.074, 12.644], [4.324, 0.111, 5.953], [2.386, 6.914, 6.173], [5.187, 4.408, 6.625], [7.48, 7.823, 8.059], [10.301, 7.888, 14.641], [4.714, 9.126, 6.498], [2.556, 3.998, 7.481], [10.205, 8.181, 12.999], [7.569, 3.931, 14.963], [8.228, 3.509, 11.941], [1.518, 1.782, 12.836], [6.7, 4.818, 7.002], [1.29, 4.928, 7.893], [1.124, 6.947, 14.862], [8.758, 9.81, 9.247], [6.384, 5.741, 23.444], [1.134, 8.495, 21.684], [2.788, 3.382, 17.5], [1.125, 5.768, 21.492], [1.034, 10.035, 17.952], [1.094, 7.45, 17.645], [6.155, 7.058, 19.109], [4.637, 8.497, 21.672], [4.636, 0.522, 21.487], [6.384, 0.491, 23.44], [3.027, 7.168, 19.288], [2.881, 5.743, 23.438], [9.886, 9.615, 21.981], [8.132, 1.778, 23.076], [5.288, 1.653, 17.664], [8.132, 7.027, 23.074], [1.199, 0.943, 19.338], [9.895, 1.932, 19.507], [4.623, 5.267, 13.512], [4.634, 1.78, 23.07], [4.632, 3.246, 21.681], [4.728, 0.649, 19.394], [6.39, 1.932, 19.867], [9.883, 8.18, 23.508], [9.953, 7.177, 19.572], [8.163, 6.045, 19.328], [6.381, 8.182, 23.496], [4.524, 5.803, 19.423], [4.633, 7.032, 23.065], [8.168, 9.944, 17.765], [6.381, 2.932, 23.505], [6.463, 9.844, 19.788], [1.129, 3.243, 21.681], [9.88, 5.738, 23.444], [8.139, 8.492, 21.683], [9.894, 8.663, 18.044], [9.879, 4.362, 21.974], [9.88, 2.93, 23.501], [6.358, 4.657, 19.909], [8.277, 7.396, 17.771], [6.392, 3.272, 18.366], [2.88, 4.363, 21.974], [3.04, 4.705, 15.686], [2.887, 8.182, 23.495], [2.754, 8.826, 17.873], [9.887, 0.49, 23.453], [9.661, 3.299, 17.935], [2.78, 4.642, 19.84], [2.881, 2.931, 23.501], [2.886, 9.615, 21.97], [8.139, 0.516, 21.496], [4.634, 5.767, 21.488], [8.003, 4.587, 17.996], [1.132, 1.779, 23.073], [2.888, 0.491, 23.438], [3.014, 1.906, 19.023], [7.026, 5.327, 15.623], [4.631, 4.354, 17.965], [6.587, 8.63, 17.916], [6.383, 4.364, 21.975], [8.13, 3.239, 21.681], [1.13, 7.029, 23.072], [9.966, 4.626, 19.626], [0.954, 2.325, 17.532], [8.131, 5.766, 21.492], [1.175, 6.048, 19.349], [1.34, 4.937, 17.578], [2.896, 9.954, 19.778], [1.129, 0.52, 21.492], [6.33, 8.119, 15.977], [6.39, 9.615, 21.97], [8.159, 0.712, 19.417], [8.038, 2.074, 17.87], [3.93, 2.656, 13.205], [4.394, 0.645, 16.258], [8.846, 6.442, 12.262], [10.167, 9.036, 15.762], [9.789, 9.856, 19.811], [2.084, 6.238, 16.218], [4.734, 9.662, 17.895], [1.018, 0.513, 15.77], [2.96, 9.964, 16.147], [8.818, 3.27, 15.727], [3.486, 2.324, 15.889], [3.448, 7.304, 16.59], [5.577, 0.171, 15.173], [7.214, 6.943, 14.943], [4.357, 3.733, 14.578], [7.636, 0.955, 15.808], [4.359, 8.582, 14.838]]}, "structure_after_r2SCAN": {"cell_angstrom": [10.5, 10.5, 29.0], "elements": "O O Si O O O O Si O O O Si O O O Si O Si Si O O O O O O O Si O Si Si O O O Si O O Si O Si O Si O O O O Si O O Si O Si O O O O Si O O Si O O Si Si O O Si Si O Si Si O O O O Hf O O O O O O O O O Hf Hf O Hf Hf O O Hf O Hf O O O Hf O Hf Hf O O O O O O Hf Hf O O O Hf Hf O O Hf O Hf O O Hf O O O Hf O O O O Hf Hf O Hf O O O Hf O O O O Hf Hf O O Ti Na O O Ti O Na O O O O O Ti Ti Na Na", "tags": "100010011000011001001011001001101010111110011001111100111000010011110011221211122212221211122112112121212221221112121211222212211112221121112121111111111111111111", "positions_angstrom": [[6.46, 9.033, 10.167], [10.329, 9.98, 5.717], [3.38, 1.358, 6.42], [6.757, 5.049, 8.614], [0.662, 9.18, 10.218], [6.169, 8.656, 5.916], [4.841, 9.188, 8.099], [3.518, 9.106, 11.884], [6.921, 3.459, 10.869], [3.032, 5.545, 5.492], [8.821, 7.913, 5.793], [7.364, 7.682, 6.46], [7.902, 3.769, 6.645], [8.624, 7.426, 10.42], [3.212, 1.928, 10.686], [0.332, 0.782, 6.535], [10.494, 8.426, 7.825], [4.229, 2.036, 9.409], [10.331, 9.633, 8.914], [9.469, 2.91, 8.641], [9.357, 4.281, 10.99], [4.723, 3.605, 9.241], [5.465, 5.684, 10.909], [5.375, 0.894, 9.649], [10.488, 4.592, 6.937], [1.016, 7.548, 5.526], [10.288, 3.523, 9.88], [3.54, 8.05, 6.154], [9.413, 3.357, 7.08], [5.297, 6.4, 12.376], [6.224, 3.144, 15.03], [0.295, 0.471, 8.139], [0.419, 2.213, 10.581], [10.304, 8.426, 6.195], [4.379, 7.802, 12.415], [1.853, 0.997, 6.099], [0.511, 9.105, 11.81], [9.12, 6.74, 14.546], [3.118, 1.614, 12.271], [7.834, 4.275, 13.196], [0.112, 1.61, 12.033], [9.912, 2.078, 6.213], [6.963, 6.157, 6.156], [9.103, 2.184, 12.418], [0.897, 4.597, 9.424], [3.625, 4.202, 6.258], [1.872, 6.428, 7.657], [2.01, 8.737, 12.278], [7.864, 8.432, 9.528], [3.838, 9.34, 10.351], [5.973, 4.463, 9.921], [10.412, 0.043, 12.254], [3.558, 1.579, 8.027], [3.666, 2.724, 5.568], [6.702, 6.931, 13.014], [5.188, 9.767, 9.544], [3.663, 0.095, 12.6], [4.324, 0.111, 5.953], [2.386, 6.914, 6.173], [5.187, 4.408, 6.625], [7.48, 7.823, 8.059], [10.333, 7.8, 14.389], [4.714, 9.126, 6.498], [2.556, 3.998, 7.481], [10.161, 8.142, 12.79], [7.611, 4.029, 14.817], [8.229, 3.473, 11.854], [1.555, 1.843, 12.829], [6.7, 4.818, 7.002], [1.29, 4.928, 7.893], [1.235, 6.978, 14.528], [8.767, 9.809, 9.273], [6.405, 5.771, 23.04], [1.155, 8.525, 21.279], [2.763, 3.402, 17.226], [1.146, 5.797, 21.088], [1.057, 10.029, 17.559], [1.121, 7.443, 17.275], [6.167, 7.078, 18.742], [4.659, 8.527, 21.267], [4.657, 0.552, 21.082], [6.405, 0.521, 23.035], [3.026, 7.166, 18.96], [2.902, 5.772, 23.034], [9.908, 9.645, 21.577], [8.153, 1.808, 22.672], [5.364, 1.585, 17.297], [8.154, 7.057, 22.669], [1.187, 0.936, 18.942], [9.908, 1.967, 19.135], [4.723, 5.3, 13.435], [4.655, 1.81, 22.666], [4.654, 3.275, 21.277], [4.751, 0.657, 19.006], [6.419, 1.962, 19.476], [9.905, 8.21, 23.104], [9.958, 7.212, 19.184], [8.165, 6.066, 18.948], [6.403, 8.212, 23.091], [4.552, 5.814, 19.007], [4.654, 7.062, 22.661], [8.196, 9.967, 17.394], [6.402, 2.962, 23.101], [6.491, 9.867, 19.404], [1.151, 3.272, 21.276], [9.902, 5.768, 23.04], [8.161, 8.522, 21.279], [9.909, 8.682, 17.658], [9.9, 4.392, 21.569], [9.901, 2.96, 23.097], [6.359, 4.669, 19.505], [8.28, 7.409, 17.384], [6.414, 3.27, 17.944], [2.901, 4.393, 21.569], [3.009, 4.659, 15.402], [2.908, 8.211, 23.09], [2.773, 8.819, 17.528], [9.908, 0.519, 23.048], [9.71, 3.351, 17.554], [2.797, 4.623, 19.402], [2.902, 2.961, 23.096], [2.908, 9.644, 21.565], [8.16, 0.546, 21.091], [4.656, 5.797, 21.084], [8.03, 4.603, 17.656], [1.153, 1.808, 22.668], [2.909, 0.52, 23.033], [3.044, 1.891, 18.671], [6.981, 5.415, 15.426], [4.658, 4.343, 17.566], [6.616, 8.668, 17.584], [6.405, 4.393, 21.571], [8.151, 3.268, 21.277], [1.152, 7.059, 22.668], [9.983, 4.665, 19.278], [0.983, 2.301, 17.187], [8.152, 5.796, 21.087], [1.17, 6.074, 18.978], [1.278, 4.926, 17.228], [2.914, 9.948, 19.39], [1.15, 0.55, 21.087], [6.381, 8.231, 15.644], [6.411, 9.644, 21.566], [8.189, 0.765, 19.016], [8.081, 2.1, 17.457], [4.038, 2.683, 13.049], [4.406, 0.612, 15.907], [8.923, 6.327, 12.121], [10.145, 8.975, 15.472], [9.84, 9.907, 19.42], [2.111, 6.225, 15.909], [4.744, 9.647, 17.523], [1.071, 0.499, 15.343], [2.976, 9.909, 15.785], [8.966, 3.464, 15.479], [3.541, 2.327, 15.643], [3.52, 7.22, 16.333], [5.561, 0.19, 14.777], [7.325, 7.003, 14.744], [4.428, 3.742, 14.445], [7.576, 0.984, 15.413], [4.418, 8.519, 14.627]]}, "run_times": ["melt and quench of 2 cells with the learned potential PET-MAD, 64 runs (162 atoms): 1,758 to 5,861 s each on 4 vCPUs (AMD EPYC, Intel Xeon).", "r²SCAN relaxation, 127 runs (162 atoms): 90 to 885 s each on 16 vCPUs (AMD EPYC, Intel Xeon).", "HSE06 single point, 4 runs (162 atoms): 445 to 780 s each on 16 vCPUs (AMD EPYC, Intel Xeon)."]}